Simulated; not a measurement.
{"title": "Selective deposition: MoO₂Cl₂ [dichlorodioxomolybdenum] on a layer of the inhibitor IMe [1,3-dimethylimidazol-2-ylidene] on amorphous SiO₂ with 4.1 OH per nm²", "layer": {"each_molecule_binds_by": "IMe + H* → C₅H₉N₂*", "molecules_in_the_full_cell": 1, "molecules_per_nm2": 0.7, "note": "The layer is taken as given here, whether or not it would form and last at a process's temperature."}, "notation": "A star marks what is bound to the surface, and an inhibitor's group is written as its formula in square brackets.", "series": [{"series": "Selective deposition: MoO₂Cl₂ [dichlorodioxomolybdenum] on a layer of IMe [1,3-dimethylimidazol-2-ylidene] on each surface", "what_changes": "the surface"}, {"series": "Selective deposition: each precursor on a layer of IMe [1,3-dimethylimidazol-2-ylidene] on amorphous SiO₂ with 4.1 OH per nm²", "what_changes": "the precursor"}, {"series": "Selective deposition: MoO₂Cl₂ [dichlorodioxomolybdenum] on a layer of each inhibitor on amorphous SiO₂ with 4.1 OH per nm²", "what_changes": "the inhibitor"}], "method": {"slab": "The slab was cut from a glass that the learned potential PET-MAD-S 1.6 quenched from the melt, and that r²SCAN+rVV10 relaxed to zero stress. Its lower part is held, and the cut bonds there are capped with H or OH. That potential chose which silanols to condense, and annealed the top, and r²SCAN+rVV10 then chose among several forms. Learned potentials proposed the layer's packing. For this record DFT relaxed all but the 34 held atoms of the slab's 116 (Si₂₉C₅H₂₀N₂O₆₀), in a periodic cell of 12.05 by 12.04 Å at 91° (1.45 nm²) that is 27.5 Å high.", "dft": "Plane-wave PAW DFT, with a cutoff of 540 eV (around which the plane waves fade out), the Γ point alone, Gaussian smearing of 0.01 eV and a dipole correction. Each gas is one molecule in a box, at the same cutoff. Structures were converged on r²SCAN+rVV10's own forces, to 0.05 eV/Å, or at worst 0.1, unless a doubt says otherwise, by our optimiser, in which a learned potential only chooses the next point. Each energy is then a single point with a search for lower electronic states, magnetic ones included. The values in HSE06-D3(BJ), optB88-vdW, rev-vdW-DF2 and ωB97M-V are such single points on r²SCAN+rVV10's structures, and not those methods' own minima or saddles.", "search": "The structures were proposed by the potential PET-MAD (PET-MAD-S 1.6, learned from r²SCAN without spin), with D3(BJ) added. For binding, the whole precursor was dropped on the layer from up to 32 starts, and the lowest were briefly annealed with the layer. A reaction's own start counts as bound too, unless the potential's way in to it has a hump that would hinder it. A lower start behind such a hump is noted, or listed as a reaction if it binds by over 1.8 eV. Each search's energies count from the lowest, in DFT, of a few forms of the layer alone, among them any lower one that it had itself made. These reactions were searched, unless a note says otherwise: up to three sorts with the face itself, at the roomiest places that the layer leaves, and the likeliest of a few sorts of attack on the inhibitor. For each, the precursor was lowered into the layer from up to 32 starts, held with its bonds half made, and annealed. The lowest structures were climbed to saddles, or scanned along those bonds. Where the top was low, the precursor was also drawn back out by stages, to look for a higher point on its way in. DFT then converged the best path's top and its products, but didn't follow the path between them. A saddle has a negative curvature in DFT along the reacting bonds, and may have soft unstable motions besides. Where none was reached, the top is a structure that springs held, without the springs' energy, which can lie above or below the true saddle. Where the way in has a top too, the values are for the one whose free energy at 500 K is estimated to be higher, and each rate takes whichever is higher by its own method and temperature. A second learned potential also annealed some of the best structures, and its structure is used where DFT found that clearly lower. A lower pose or path, or another reaction altogether, may exist.", "states": "All of these are r²SCAN+rVV10's, unless a key names another method. An atom's number is its place in the cell, and a bonded neighbour is any atom within about 1.3 times the sum of the covalent radii, which at a saddle can be a mere contact. Energies count from the surface before the step, with any arriving gas far away. A slab's gap and edges are those of the whole thin slab at its k-points, surface states and underside included, so they aren't the material's own. The dipole is the whole cell's, and is positive where its positive end is on top. The room above a site is the mean distance to the inhibitors' nearest heavy atom from points 1.5, 3 and 4.5 Å above it, each counted up to 6 Å. Positions are those of the precursor and the atoms that hold it, with the vacuum along +z.", "rates": "Rates are by transition-state theory, from each named method's energies on r²SCAN+rVV10's structures, with a value for each temperature. The spread is the range of the methods' logarithms. rev-vdW-DF2 and optB88-vdW are close kin, so their agreement shows little. Gases are ideal, with their translation, rigid rotation, symmetry number and spin. Calculated vibrations are r²SCAN+rVV10's harmonic ones, of the whole molecule and of the surface's light atoms that it engages. A small imaginary one counts as real, and any under 50 cm⁻¹ is raised to that. Estimated vibrations come from a rule of ours, which turns a gas's rigid motions into soft vibrations and is fitted to calculated ones, so their prefactors are only typical ones. On 919 calculated states, most of them outside that fit, it misses the free energy's thermal part by 12% on average (about 13-fold in a rate at 280 °C), and by far more with bulky ligands, so it's shifted to match a like calculated state where there is one. Every site is taken to cover 0.2 nm², to match the calculated one, to ignore its neighbours and to trap each molecule that strikes it while it's empty. Desorption follows from that by detailed balance. “At once” marks a constant over kT/h, about 10¹³ s⁻¹, where this theory fails and no spread is given. A reaction's rate is how fast an unreacted site is converted for good, if that were its only reaction. A product can fall back until its by-product leaves, or until a further step uses it up, which is assumed to take a second. Only the time that a site spends unreacted is counted, so a rate can exceed that step's. The rate includes the wait for a molecule, so it can't exceed the collisions, and methods that all reach that limit may still differ on the barrier. Tunnelling, other conformers and a weakly bound molecule's free gliding are left out, so the spread isn't the whole error. These are single steps on an ideal face, and not rates of growth."}, "known_errors": ["This method's transition states missed our check against measurements: r²SCAN+rVV10 put 18 of 19, mostly of small molecules on silicon and metals, lower against the gas than experiments do, and was off by 0.38 eV on average (76% of their mean size, or 3.7 decades in a rate at 250 °C), and rev-vdW-DF2 by 0.30 eV (59%). A second check judged r²SCAN+rVV10's mean errors by pass marks that we fixed beforehand. Its measurements are mostly of small molecules, and its desorptions mostly of weakly bound ones, near 200 K. The 55 free-energy barriers to desorption from metals were 22% off, mostly too high, which passes, but is no better than guessing one value for all (rev-vdW-DF2 was 30% off, mostly too low, and misses). Without Au and Ag r²SCAN+rVV10's error is 32%, which would miss. The 31 on bare oxides and graphite were 18% off, which passes (rev-vdW-DF2 was 29% off, and misses). The 20 prefactors of desorption were 1.5 decades off, mostly too high, which only just passes, but is no better than guessing one value for all. The 16 free-energy barriers to a first reaction on metals were 26% off, mostly too low, which misses (rev-vdW-DF2 was 26% off, mostly too low, and misses). The 14 free-energy barriers to a layer's decomposition on metals were 51% off, mostly too high, which misses, and is no better than guessing one value for all (rev-vdW-DF2 was 50% off, and misses). The worst was four times too high, in a perfect layer that left its fragments no free site, and 3 more layers gave no value. The 10 chances that a precursor reacts at a collision were 4.2 decades off, too high in 8, which misses, and is no better than guessing one value for all (rev-vdW-DF2 was 4.0 decades off, too high in 8, and misses). About half of those references are our estimates from the dose that saturates a face, whereas the calculation is for its best site. The 12 chances that H₂ or CH₄ reacts at a collision with a metal were 1.6 decades off, too high in 12, which passes (rev-vdW-DF2 was 1.0 decades off, too high in 10, and passes). The 43 full layers' densities were 27% off, which misses. On metals the outcome was right for 42 of 43 molecules that react on heating, and 18 of 27 that leave whole, which misses. Another 5 of its slowest cases hadn't ended. No rate was checked for a precursor of Mo, Ru or Hf, on a native oxide, or for any precursor on a layer.", "The layer is one packing in a small periodic cell, on an ideal slab, and a missing molecule repeats in every cell. A real layer has a range of gaps, and boundaries and dirt, and can spread aside to make room. A co-reactant can also change it, as by hydrolysing a silane's remaining ligands. So these numbers don't say whether a real film grows. No barrier in a layer has been checked against a measurement.", "Forty cases on layers were searched again, from another seed and with twice the effort. In r²SCAN+rVV10, 76 bound states moved by 0.06 eV on average (5% of the binding), and three were lower by 0.2 to 0.9 eV. 126 reactions' tops moved by 0.15 eV (13% of their mean distance from the gas's level): 12 were lower by 0.2 to 1.3 eV, and 14 higher by 0.2 to 1.0. So the fastest rate at 250 °C moved over a hundredfold on 17 of 75 faces. Both searches share their potentials and their rules for sites, and can miss the same path.", "Outside the rates, energies are electronic ones, extrapolated to no smearing, with no zero-point, thermal or entropy terms and no spin–orbit coupling. They hold for this slab and coverage, and the slab's size wasn't varied for this case.", "These are calculated steps on ideal slabs, and no forecast of whether or where a film grows, even where the methods agree. A rule that we built on such steps called 22 of 50 published cases of selective deposition rightly (44%), where always saying “no selectivity” gets 25.", "The SiO₂ slab isn't in its lowest form. The values here count from the slab as it was prepared, unless they say otherwise."], "doubts": ["This is one patch of 1.5 nm² of one glass, whose sites differ from each other and from other patches'. It has strained small rings, and hollows about 5 Å deep."], "on_the_full_layer": {"the_layer_alone": {"room_above_the_roomiest_site_Å": 6.0, "gap_eV": {"r²SCAN+rVV10": 4.65, "HSE06-D3(BJ)": 5.95}, "band_edges_from_the_vacuum_eV": {"r²SCAN+rVV10": {"highest_filled": -6.53, "lowest_empty": -1.88}, "HSE06-D3(BJ)": {"highest_filled": -7.39, "lowest_empty": -1.44}}, "dipole_e_Å": -0.08}, "binding": {"doubts": ["Some of these results are doubtful; see the notes after them."], "value": {"quantity": "adsorption energy of the whole precursor, which is negative where it binds", "eV": {"r²SCAN+rVV10": -1.49, "HSE06-D3(BJ)": -1.56, "optB88-vdW": -1.42, "rev-vdW-DF2": -1.26, "ωB97M-V": -1.52}, "agreement": "The slab's 5 methods with dispersion agree on the sign, and span 0.30 eV, or 20% of r²SCAN+rVV10's value."}, "held_by": "bonding of its Mo to the face's O and hydrogen bonding of its Cl to the face's H", "shortest_distances_Å": {"its Cl to the face's H": 2.24, "its Mo to the face's O": 2.06}, "height_of_its_Mo_above_the_undisturbed_layer's_highest_heavy_atom_Å": 0.6, "bader_charge_of_the_bound_molecule_e": -0.18, "changes_among_the_surface's_own_bonds": "O98–H99 parted", "notes_on_the_results": {"doubts": ["A proton of the surface has already moved in the bound state, from which no path was searched, so a barrier from it is an upper limit, and a rate that waits on it a lower one."]}}, "reactions": [{"sort": "exchange of its Cl with the face's O–H", "equation": "O–H* + MoO₂Cl₂ → O–MoO₂Cl* + HCl", "outcome": "DFT converged a saddle, which in the learned potential leads from the whole precursor to the products. On the way in between the inhibitors, the potential found no hump that lay above both its own top of the reaction and a level 1.1 eV under the gas.", "doubts": ["Some of these results are doubtful; see the notes after them."], "values": [{"quantity": "energy of the saddle, from the layer and the gas apart", "eV": {"r²SCAN+rVV10": -0.23, "HSE06-D3(BJ)": -0.28, "optB88-vdW": -0.28, "rev-vdW-DF2": -0.04, "ωB97M-V": -0.18}, "agreement": "The slab's 5 methods with dispersion agree on the sign, and span 0.24 eV, or 104% of r²SCAN+rVV10's value."}, {"quantity": "barrier, from the bound precursor to the saddle", "eV": {"r²SCAN+rVV10": 1.26, "HSE06-D3(BJ)": 1.27, "optB88-vdW": 1.14, "rev-vdW-DF2": 1.22, "ωB97M-V": 1.34}, "agreement": "The slab's 5 methods with dispersion span 0.20 eV, or 16% of r²SCAN+rVV10's value."}, {"quantity": "reaction energy with all the products on the surface, from the layer and the gas apart", "eV": {"r²SCAN+rVV10": -0.33, "HSE06-D3(BJ)": -0.43, "optB88-vdW": -0.43, "rev-vdW-DF2": -0.18, "ωB97M-V": -0.36}, "agreement": "The slab's 5 methods with dispersion agree on the sign, and span 0.25 eV, or 76% of r²SCAN+rVV10's value."}, {"quantity": "reaction energy with its last product in the gas, from the layer and the gas apart", "eV": {"r²SCAN+rVV10": -0.06, "HSE06-D3(BJ)": -0.18, "optB88-vdW": -0.1, "rev-vdW-DF2": 0.03, "ωB97M-V": -0.09}, "agreement": "The slab's 5 methods with dispersion lie on both sides of zero, and span 0.21 eV, about a value near zero."}], "states": [{"state": "the reaction's top", "energy_eV": -0.23, "lengths_Å": {"H95–Cl121": 1.46, "Mo117–O94": 1.99, "O94–H95": 1.31, "Mo117–O90": 2.46, "Mo117–Cl121": 3.13}, "height_of_its_Mo_above_the_undisturbed_layer's_highest_heavy_atom_Å": -0.7, "bonded_neighbours_Å": {"O90": "H91 0.97, Si69 1.64, Mo117 2.46", "O94": "Si72 1.68, Mo117 1.99", "H95": "Cl121 1.46", "Mo117": "O118 1.67, O119 1.68, O94 1.99, O90 2.46, Cl120 2.29", "Cl121": "H95 1.46"}, "bader_charges_e": {"O90": -1.46, "O94": -1.39, "H95": 0.5, "Mo117": 2.59, "Cl121": -0.58}, "gap_eV": {"r²SCAN+rVV10": 3.61, "HSE06-D3(BJ)": 4.77}, "dipole_e_Å": -0.79}, {"state": "the products on the surface", "energy_eV": -0.33, "lengths_Å": {"H95–Cl121": 1.31, "Mo117–O94": 1.92, "O94–H95": 1.79, "Mo117–O90": 2.54, "Mo117–Cl121": 3.85}, "height_of_its_Mo_above_the_undisturbed_layer's_highest_heavy_atom_Å": -0.8, "bonded_neighbours_Å": {"O90": "H91 0.97, Si69 1.63, Mo117 2.54", "O94": "Si72 1.68, Mo117 1.92", "H95": "Cl121 1.31", "Mo117": "O118 1.68, O119 1.69, O94 1.92, O90 2.54, Cl120 2.28", "Cl121": "H95 1.31"}, "bader_charges_e": {"O90": -1.47, "O94": -1.38, "H95": 0.38, "Mo117": 2.6, "Cl121": -0.4}, "gap_eV": {"r²SCAN+rVV10": 3.51, "HSE06-D3(BJ)": 4.67}, "dipole_e_Å": -0.74}, {"state": "the surface without what leaves", "energy_eV": -0.06, "lengths_Å": {"Mo117–O94": 1.88, "Mo117–O90": 2.63}, "height_of_its_Mo_above_the_undisturbed_layer's_highest_heavy_atom_Å": -0.7, "bonded_neighbours_Å": {"O90": "H91 0.97, Si69 1.63", "O94": "Si72 1.67, Mo117 1.88", "Mo117": "O118 1.68, O119 1.69, O94 1.88, Cl120 2.29"}, "bader_charges_e": {"O90": -1.46, "O94": -1.36, "Mo117": 2.6}, "gap_eV": {"r²SCAN+rVV10": 3.74, "HSE06-D3(BJ)": 4.89}, "dipole_e_Å": -0.47}], "positions_Å": {"the reaction's top": "Si69 5.92 11.34 14.39; Si72 8.36 6.31 14.72; O90 7.09 10.26 14.78; H91 7.70 10.04 14.05; O94 7.35 7.52 15.30; H95 6.07 7.39 15.52; Mo117 7.60 8.87 16.74; O118 7.74 7.85 18.06; O119 9.15 9.49 16.54; Cl120 6.38 10.58 17.67; Cl121 4.77 7.68 16.12"}, "notes_on_the_results": {"doubts": ["In the surface without what leaves, 1 of the layer's groups had risen over 1.5 Å from the face. Its energy includes that, but no barrier to it was calculated."]}}], "not_searched": ["No attack on the inhibitor was searched, since none of the usual sorts suits it and this precursor."], "rates": {"celsius": [250, 400, 550], "gas_pressure_Pa": 10, "log10_collisions_with_a_site_per_second": [4.2, 4.2, 4.1], "the_whole_molecule": {"vibrations": "estimated", "entropy_of_adsorption_J_per_mol_K_at_400_C_and_1_bar": -184, "desorption": {"log10_prefactor_per_second_at_400_C": 17.6, "arrhenius_activation_energy_eV_at_400_C": {"r²SCAN+rVV10": 1.49, "rev-vdW-DF2": 1.25, "optB88-vdW": 1.42, "HSE06-D3(BJ)": 1.55, "ωB97M-V": 1.51}, "log10_rate_constant_per_second": {"r²SCAN+rVV10": [3.2, 6.4, 8.4], "rev-vdW-DF2": [5.5, 8.2, 9.9], "optB88-vdW": [3.9, 7.0, 8.9], "HSE06-D3(BJ)": [2.6, 5.9, 8.0], "ωB97M-V": [3.0, 6.2, 8.3], "spread": [2.9, 2.3, 1.9]}}, "log10_share_of_sites_taken_if_it_did_not_react": {"r²SCAN+rVV10": [0.0, -2.3, -4.3], "rev-vdW-DF2": [-1.3, -4.0, -5.8], "optB88-vdW": [-0.2, -2.8, -4.8], "HSE06-D3(BJ)": [0.0, -1.8, -3.9], "ωB97M-V": [0.0, -2.1, -4.2], "spread": [1.3, 2.2, 1.9]}}, "reactions": [{"equation": "O–H* + MoO₂Cl₂ → O–MoO₂Cl* + HCl", "vibrations": "calculated and estimated", "over_its_transition_state_from_the_bound_molecule": {"log10_prefactor_per_second_at_400_C": 13.2, "arrhenius_activation_energy_eV_at_400_C": {"r²SCAN+rVV10": 1.27, "rev-vdW-DF2": 1.22, "optB88-vdW": 1.15, "HSE06-D3(BJ)": 1.28, "ωB97M-V": 1.34}, "log10_rate_constant_per_second": {"r²SCAN+rVV10": [1.0, 3.7, 5.5], "rev-vdW-DF2": [1.5, 4.1, 5.8], "optB88-vdW": [2.2, 4.6, 6.2], "HSE06-D3(BJ)": [0.9, 3.7, 5.4], "ωB97M-V": [0.3, 3.2, 5.0], "spread": [1.9, 1.4, 1.2]}}, "log10_reverse_rate_constant_per_second": {"r²SCAN+rVV10": [11.9, 12.2, 12.4], "rev-vdW-DF2": [11.5, 11.8, 12.1], "optB88-vdW": [11.3, 11.7, 12.0], "HSE06-D3(BJ)": [11.4, 11.8, 12.0], "ωB97M-V": [11.1, 11.5, 11.9], "spread": [0.8, 0.7, 0.5]}, "desorption_of_its_by_product": {"log10_rate_constant_per_second": {"r²SCAN+rVV10": [12.9, "at once", "at once"], "rev-vdW-DF2": ["at once", "at once", "at once"], "optB88-vdW": [12.3, 13.0, "at once"], "HSE06-D3(BJ)": ["at once", "at once", "at once"], "ωB97M-V": [12.9, "at once", "at once"]}}, "log10_chance_that_a_colliding_molecule_reacts_before_it_leaves": {"r²SCAN+rVV10": [-2.2, -2.7, -3.0], "rev-vdW-DF2": [-4.0, -4.1, -4.1], "optB88-vdW": [-1.8, -2.4, -2.7], "HSE06-D3(BJ)": [-1.7, -2.3, -2.6], "ωB97M-V": [-2.7, -3.1, -3.3], "spread": [2.3, 1.8, 1.5]}, "log10_rate_per_site_per_second": {"r²SCAN+rVV10": [1.0, 1.5, 1.2], "rev-vdW-DF2": [0.2, 0.1, 0.0], "optB88-vdW": [2.0, 1.8, 1.4], "HSE06-D3(BJ)": [0.9, 1.9, 1.5], "ωB97M-V": [0.3, 1.1, 0.8], "spread": [1.8, 1.8, 1.5]}}]}}, "run_times": ["annealing of the layer with the learned potential PET-MAD and D3(BJ) (116 atoms): 482 s on 16 vCPUs (Intel Xeon).", "search for the precursor's poses on the layer with the learned potential PET-MAD and D3(BJ) (121 atoms): 804 s on 16 vCPUs (AMD EPYC).", "search for the precursor's reaction in the layer with the learned potential PET-MAD and D3(BJ) (121 atoms): 2,414 s on 16 vCPUs (AMD EPYC).", "r²SCAN+rVV10 relaxation of a molecule in the DFT code, with the learned potential PET-MAD choosing the steps, 2 runs (2 to 5 atoms): 15 to 22 s each on 8 vCPUs (AMD EPYC).", "r²SCAN+rVV10 single point of a molecule in the DFT code, with a search for lower electronic states, 2 runs (2 to 5 atoms): 16 to 33 s each on 8 vCPUs (AMD EPYC).", "r²SCAN+rVV10 relaxation, with the learned potential PET-MAD choosing the steps, 8 runs (116 to 121 atoms): 20 to 307 s each on 16 vCPUs (AMD EPYC, Intel Xeon).", "anneals by molecular dynamics, and relaxations with a learned potential, and not DFT, 2 runs (121 atoms): 171 to 192 s each on one shared H100.", "r²SCAN+rVV10 single point, with a search for lower electronic states, 5 runs (116 to 121 atoms): 53 to 416 s each on 16 vCPUs (AMD EPYC, Intel Xeon).", "r²SCAN+rVV10 search for a saddle in the DFT code, with the learned potential PET-MAD choosing the steps, 2 runs (121 atoms): 127 to 219 s each on 16 vCPUs (Intel Xeon).", "rev-vdW-DF2 single point, with a search for lower electronic states (116 atoms): 62 s on 16 vCPUs (Intel Xeon).", "optB88-vdW single point, with a search for lower electronic states (116 atoms): 41 s on 16 vCPUs (AMD EPYC).", "HSE06-D3(BJ) single point, with a search for lower electronic states (116 atoms): 191 s on 16 vCPUs (AMD EPYC).", "ωB97M-V single point, with a search for lower electronic states (116 atoms): 663 s on 16 vCPUs (Intel Xeon).", "rev-vdW-DF2 single point of a molecule in the DFT code, with a search for lower electronic states, 2 runs (2 to 5 atoms): 15 to 16 s each on 8 vCPUs (AMD EPYC).", "optB88-vdW single point of a molecule in the DFT code, with a search for lower electronic states, 2 runs (2 to 5 atoms): 11 to 15 s each on 8 vCPUs (AMD EPYC).", "HSE06-D3(BJ) single point of a molecule in the DFT code, with a search for lower electronic states, 2 runs (2 to 5 atoms): 14 to 23 s each on 8 vCPUs (AMD EPYC).", "ωB97M-V single point of a molecule in the DFT code, with a search for lower electronic states, 2 runs (2 to 5 atoms): 35 to 38 s each on 8 vCPUs (AMD EPYC).", "rev-vdW-DF2 single points on 4 structures in the DFT code, with a search for lower electronic states (121 atoms): 376 s on 16 vCPUs (Intel Xeon).", "optB88-vdW single points on 4 structures in the DFT code, with a search for lower electronic states (121 atoms): 238 s on 16 vCPUs (AMD EPYC).", "HSE06-D3(BJ) single points on 4 structures in the DFT code, with a search for lower electronic states (121 atoms): 2,438 s on 16 vCPUs (Intel Xeon).", "ωB97M-V single points on 4 structures in the DFT code, with a search for lower electronic states (121 atoms): 2,579 s on 16 vCPUs (AMD EPYC).", "r²SCAN+rVV10 force constants by finite differences in the DFT code, 2 runs (116 to 121 atoms): 662 to 1,657 s each on 16 vCPUs (Intel Xeon).", "r²SCAN+rVV10 force constants by finite differences in the DFT code (5 atoms): 143 s on 8 vCPUs (AMD EPYC)."]}